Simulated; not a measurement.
{"formula": "Rh4Ir4Pt", "space_group": "I4/mmm", "property": "plasma frequency and Fermi velocity", "method": {"name": "r²SCAN", "program": "The DFT code and BoltzTraP2 26.3.1", "known_error": "In our tests on 28 metals, its plasma frequencies missed the measured ones by 13% in the median and were mostly too high, most of all in the magnets Fe and FeSn, at 1.7 and 2.6 times the measured."}, "notes": ["BoltzTraP2 interpolated the bands from 7650 irreducible k-points. The sums over the Fermi surface are at 300 K, without spin–orbit coupling. The plasma frequency is Drude's, unscreened. All electrons are taken to have one mean free path λ, which isn't calculated. Correlations that make electrons heavier are left out."], "structure": {"cell": {"a": 8.135, "c": 3.833}, "sites": [["Rh", "8i", 0.3332, 0, 0], ["Ir", "8h", 0.3308, 0.3308, 0], ["Pt", "2a", 0, 0, 0]], "relaxed_in": "r²SCAN", "starting_structure": "a calculated one from the Alexandria database"}, "values": {"plasma_frequency_eV": 7.42, "rms_fermi_velocity_1e5_m_per_s": 5.17, "resistivity_times_mean_free_path_1e-16_ohm_m2": 4.96, "lowest_plasma_frequency_eV": 7.34, "highest_plasma_frequency_eV": 7.58, "resistivity_times_mean_free_path_along_best_axis_1e-16_ohm_m2": 4.68, "resistivity_times_mean_free_path_along_worst_axis_1e-16_ohm_m2": 5.11}, "ground_state": {"method": "r²SCAN", "program": "dft", "energy_above_hull_meV_per_atom": 31, "magnetic_order": "none"}, "notes_on_the_results": {"notes": ["The plasma frequency is 7.34 eV in the ab plane and 7.58 along c, with a root mean square of 7.42. On their own k-mesh, these sums have 1.11 states per eV and atom at the Fermi level.", "The resistivity times λ is 5.11 × 10⁻¹⁶ Ω m² in the ab plane and 4.68 along c, with a harmonic mean of 4.96."]}, "run_times": {"this_property": ["r²SCAN single point with band energies, 2 runs (9 atoms, 360 k-points): 16 s (bands at 78 k-points) and 21 s (bands at 159 k-points) on 4 vCPUs (AMD EPYC).", "r²SCAN single point with band energies, 18 runs (9 atoms, 360 k-points): from 13 s (bands at 956 k-points) to 26 s (bands at 997 k-points) on 16 vCPUs (AMD EPYC), summing to 5.2 min.", "BoltzTraP2, band interpolation and Boltzmann transport, 5 runs (9 atoms, 13 bands): from 7 s (78 irreducible k-points) to 78 s (2,730 irreducible k-points) on 4 vCPUs (Intel Xeon), summing to 2.0 min.", "BoltzTraP2, band interpolation and Boltzmann transport (9 atoms, 13 bands, 7,650 irreducible k-points): 5.0 min on 32 vCPUs (AMD EPYC).", "Together these used 4.3 vCPU-hours."]}}